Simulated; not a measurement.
{"formula": "Cd12Ge17B8O58", "space_group": "P-4", "property": "relaxed structure and ground state", "method": {"name": "LAK", "program": "VASP 6.6.1", "in_general": "The crystal is relaxed with density functional theory in VASP, a plane-wave PAW code, using LAK, a meta-GGA functional, with spin. DFT starts from a learned potential's guess (PET-MAD or PET-OMat) where that lies near the starting structure, and from the starting structure too where the guess goes far. A few collinear magnetic orders are tried wherever a moment survives, and the relaxation keeps the starting symmetry unless such an order lowers it. All this is at 0 K, for perfectly ordered crystals, without zero-point energy, spin–orbit coupling, a Hubbard U or long-range dispersion forces. VASP gives the energies, forces and stresses, and our own optimiser moves the atoms and the cell, with the stress corrected for the finite cutoff."}, "structure": {"cell": {"a": 15.112, "c": 4.747}, "sites": [["Cd", "4h", 0.0109, 0.3255, 0.4884], ["Cd", "4h", 0.1068, 0.8543, 0.49], ["Cd", "4h", 0.2464, 0.639, 0.4994], ["Ge", "1a", 0, 0, 0], ["Ge", "4h", 0.1043, 0.5147, 1.0008], ["Ge", "4h", 0.1911, 0.2827, 0.0005], ["Ge", "4h", 0.2166, 0.4229, 0.499], ["Ge", "4h", 0.3555, 0.4625, 0.9936], ["B", "4h", 0.0264, 0.1855, 0.9625], ["B", "4h", 0.1183, 0.7085, 0.9755], ["O", "2g", 0, 0.5, 0.1755], ["O", "4h", 0.021, 0.0957, 0.8001], ["O", "4h", 0.0333, 0.1789, 0.2555], ["O", "4h", 0.0506, 0.7663, 0.8488], ["O", "4h", 0.1023, 0.6189, 0.8325], ["O", "4h", 0.1057, 0.2277, 0.8166], ["O", "4h", 0.1132, 0.4341, 0.7312], ["O", "4h", 0.1216, 0.707, 0.2723], ["O", "4h", 0.1436, 0.3492, 0.2679], ["O", "4h", 0.1856, 0.5197, 0.2697], ["O", "4h", 0.2047, 0.7387, 0.8364], ["O", "4h", 0.2558, 0.329, 0.7277], ["O", "4h", 0.2815, 0.5025, 0.7286], ["O", "4h", 0.3126, 0.3946, 0.2641], ["O", "4h", 0.3988, 0.5586, 0.1622]], "relaxed_in": "LAK", "starting_structure": "a measured one from the Crystallography Open Database", "before_relaxation": {"space_group": "P-4", "cell": {"a": 14.928, "c": 4.697}, "sites": [["Cd", "4h", 0.0108, 0.3253, 0.4838], ["Cd", "4h", 0.1064, 0.8537, 0.4898], ["Cd", "4h", 0.2461, 0.6383, 0.4972], ["Ge", "1a", 0, 0, 0], ["Ge", "4h", 0.1045, 0.5136, 0.9999], ["Ge", "4h", 0.192, 0.2827, 0.0009], ["Ge", "4h", 0.2168, 0.4223, 0.4981], ["Ge", "4h", 0.3553, 0.4624, 0.9927], ["B", "4h", 0.0276, 0.1849, 0.9626], ["B", "4h", 0.118, 0.7074, 0.9736], ["O", "2g", 0, 0.5, 0.1767], ["O", "4h", 0.0213, 0.0948, 0.7983], ["O", "4h", 0.0342, 0.1784, 0.2575], ["O", "4h", 0.0495, 0.7655, 0.8474], ["O", "4h", 0.1024, 0.6172, 0.8295], ["O", "4h", 0.1074, 0.2267, 0.8151], ["O", "4h", 0.1132, 0.4326, 0.7297], ["O", "4h", 0.1213, 0.706, 0.2741], ["O", "4h", 0.1432, 0.3491, 0.2665], ["O", "4h", 0.1862, 0.5193, 0.2697], ["O", "4h", 0.2052, 0.7373, 0.8346], ["O", "4h", 0.257, 0.3288, 0.7271], ["O", "4h", 0.2814, 0.5031, 0.7265], ["O", "4h", 0.3128, 0.394, 0.2634], ["O", "4h", 0.3988, 0.5584, 0.1622]]}}, "values": {"volume_Å3_per_atom": 11.41, "density_g_per_cm3": 5.51, "formation_energy_eV_per_atom": -1.925, "band_gap_eV": 2.64, "least_direct_gap_eV": 2.81, "magnetic_order": "none"}, "measured": ["The calculation began from the structure of COD 4326212 (Xu et al., Inorganic Chemistry, 2011, doi:10.1021/ic2008254)."], "notes_on_the_results": {"notes": ["Relaxed Cd₁₂Ge₁₇B₈O₅₈: space group P-4, 95 atoms in the primitive cell, 11.41 Å³ per atom, 5.51 g/cm³", "Neighbours: Cd1 and Cd3 have 7 O at 2.29 to 2.71 Å [1 more O at 3.03 to 3.06 Å]. Cd2 has 8 O at 2.32 to 2.82 Å. Ge1, Ge2, Ge3 and Ge5 have 4 O at 1.76 to 1.80 Å [GeO₄ tetrahedron, angles 103 to 122°]. Ge4 has 6 O at 1.88 to 1.92 Å [GeO₆ octahedron, angles 85 to 95°]. B1 and B2 have 4 O at 1.40 to 1.56 Å. O1 and O15 have 2 Ge at 1.78 to 1.80 Å (125 to 127° apart). O2, O5 and O6 have 1 B at 1.52 to 1.56 Å, 1 Ge at 1.76 to 1.77 Å (B–O–Ge 117 to 126°) and 2 Cd at 2.34 to 2.71 Å. O3 and O8 have 1 B at 1.40 to 1.41 Å and 3 Cd at 2.30 to 2.50 Å. O4 has 2 B at 1.47 and 1.48 Å (134° apart) and 2 Cd at 2.32 and 2.39 Å. O7, O9, O10, O12 and O13 have 2 Ge at 1.77 to 1.92 Å (120 to 124° apart) and 1 Cd at 2.29 to 2.53 Å. O11 has 1 B at 1.53 Å, 1 Ge at 1.77 Å (B–O–Ge 124°) and 2 Cd at 2.29 and 2.82 Å. O14 has 2 Ge at 1.77 and 1.88 Å (126° apart) and 1 Cd at 2.61 Å. The shortest Cd–B distance is 3.05 Å, Ge–Ge 3.18 Å, Cd–Cd 3.25 Å and Cd–Ge 3.30 Å.", "Formation energy: −1.925 eV per atom, from hcp Cd (space group P6_3/mmc), Ge (space group Fd-3m), α-rhombohedral B (space group R-3m) and O₂ molecules.", "Magnetism: no moments survive from a start with parallel spins.", "Band gap (LAK): 2.64 eV, indirect, from Z to Γ. The least direct gap is 2.81 eV, at Γ."]}, "run_times": {"this_calculation": ["The learned potential PET-MAD, first guess at the structure, which DFT may not use (95 atoms): 30 s on 4 vCPUs (Intel Xeon).", "VASP, LAK single point, 2 runs (95 atoms): 33 min (4 k-points, spin-polarised, light settings) and 57 min (20 k-points) on 16 vCPUs (AMD EPYC).", "The learned potential PET-OMat, finite-difference Hessian to precondition DFT's relaxation (95 atoms): 33 s on 4 vCPUs (Intel Xeon).", "VASP, LAK relaxation (95 atoms, 4 k-points, 11 steps): 2.9 h on 16 vCPUs (Intel Xeon).", "VASP, LAK single point with band energies (95 atoms, 12 k-points, bands at 81 k-points): 5.1 h on 16 vCPUs (AMD EPYC).", "Together these used 152 vCPU-hours."]}}